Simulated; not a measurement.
{"formula": "GaGeAsS", "space_group": "P3m1", "property": "spin–orbit splittings at the band edges", "method": {"name": "r²SCAN with spin–orbit coupling", "program": "dft", "known_error": "In our tests on 11 semiconductors with no atom heavier than tellurium, r²SCAN's split-off energies were typically 5% under the measured ones (in Carrier and Wei, arXiv:cond-mat/0403409), while its gaps are usually too narrow, and its spin splittings have had only one test against measurement (Sakano et al., arXiv:1205.3005)."}, "notes": ["The bands, and so the gap, were made self-consistent with spin–orbit coupling, with no atom moved.", "Coordinates of k are in the reciprocal axes of the conventional cell.", "The remaining notes are on the crystal's structure and ground state.", "The gap in r²SCAN+rVV10 is typically 20 to 30% too narrow, by our tests."], "values": {"r²SCAN_gap_without_the_coupling_eV": 1.18, "r²SCAN_gap_with_the_coupling_eV": 1.15, "valence_top_at": "near k = (0.03, 0.01, 0.5)", "conduction_bottom_at": "M", "valence_spin_splitting_meV": 31, "conduction_spin_splitting_meV": 0, "conduction_spin_splitting_coefficient_α_eV_Å": 0.14}, "structure": {"cell": {"a": 3.701, "c": 7.781}, "sites": [["Ga", "1a", 0, 0, 0], ["Ge", "1a", 0, 0, 0.3117], ["As", "1b", "1/3", "2/3", 0.4587], ["S", "1c", "2/3", "1/3", 0.8719]], "relaxed_in": "r²SCAN+rVV10", "starting_structure": "a calculated one from the Alexandria database"}, "ground_state": {"method": "r²SCAN+rVV10", "program": "dft", "energy_above_hull_meV_per_atom": 42, "magnetic_order": "none"}, "notes_on_the_results": {"notes": ["Without the coupling, neither edge is a threefold level that lies clear of the other bands, so no split-off energy is given.", "Spins at the valence edge: the band's two branches lie 31 meV apart. The edge lies 0.072 Å⁻¹ from A, where time reversal makes them meet, and 20 meV higher than the band there. The mean of the two branches is higher at the edge too, and without the coupling the edge already lies 0.07 Å⁻¹ from A. So it has been moved by something besides the splitting, and no linear coefficient describes it. Close to A the band's branches part by 2αk, with α of 0.35 eV Å across [0 0 1] and next to nothing along it, which doesn't count as the edge's.", "Spins at the conduction edge: the band's two branches lie within 1 meV of each other. Near M they part by 2αk, with a linear coefficient α of 0.14 eV Å along [0 1 0] and next to nothing across it. The spins keep mostly to one axis, roughly along [3 1 −1]. Their component along it makes up 95% of their squared length, with each direction of k weighted by its splitting squared. The points that are equivalent to it, or nearly, have other axes, and over them all the share is 39%. Rashba's pattern makes up 71% of the spins' squared length, with the same weights."]}, "run_times": {"this_property": ["r²SCAN single point, 2 runs (4 atoms): 5 s (108 k-points) and 8 s (500 k-points) on 4 vCPUs (AMD EPYC).", "r²SCAN single point with band energies, 3 runs (4 atoms, 108 k-points): from 6 s (bands at 8 k-points) to 8 s (bands at 15 k-points) on 4 vCPUs (AMD EPYC), summing to 22 s.", "r²SCAN+SOC single point with band energies (4 atoms, 108 k-points, with a search for the band edges over many further k-points): 7 s on 16 vCPUs (AMD EPYC).", "Together these used 4.2 vCPU-minutes."]}}